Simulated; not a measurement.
{"formula": "Gd3MgAlS7", "space_group": "P6_3", "property": "magnetic ordering temperature, exchange couplings and magnons", "method": {"name": "r²SCAN fit to collinear orders' energies, with a classical Monte Carlo", "program": "The DFT code and UppASD 6.0.2", "known_error": "Our tests had too few crystals with such spins to give its error."}, "notes": ["These values belong to the calculated collinear order, which may well not be the real one, and another order would have others.", "The couplings are from the energies of collinear orders, with the relaxed crystal held. 22 runs were made, in cells of up to 48 atoms. The k-meshes have 12 to 36 points.", "The model leaves out anisotropy, which can hold a collinear order against a small gain.", "The Curie–Weiss temperature is much rougher than an ordering temperature, and can have the wrong sign where couplings compete.", "A coupling's neighbours are the number of such pairs that an atom of its first site has, on average.", "With the same couplings, quantum spins S would have mean-field and Curie–Weiss temperatures (S + 1)/S times as large as these classical ones.", "The model leaves out the spins' dipolar energy, which matters where they order at a few kelvin.", "The remaining notes are on the crystal's structure and ground state.", "The gap in r²SCAN is typically 20 to 30% too narrow, by our tests.", "r²SCAN can choose the wrong magnetic order, or give one to a crystal that really has none."], "caution": "Some of these results are doubtful; see the notes after them.", "structure": {"cell": {"a": 9.78, "c": 6.171}, "sites": [["Gd", "6c", 0.1512, 0.38, 0], ["Mg", "2a", 0, 0, 0.3244], ["Al", "2b", "1/3", "2/3", 0.4231], ["S", "2b", "1/3", "2/3", 0.7852], ["S", "6c", 0.0946, 0.5734, 0.2696], ["S", "6c", 0.1024, 0.2413, 0.5843]], "relaxed_in": "r²SCAN", "starting_structure": "a calculated one from the Materials Project"}, "values": {"neel_temperature_K": null, "mean_field_temperature_K": null, "curie_weiss_temperature_K": -6.7, "model_keeps_the_order": false, "magnon_bandwidth_meV": null, "mean_spins_with_what_they_induce_μB": {"Gd": 7.0}, "chief_couplings": [{"pair": "Gd–Gd", "distance_Å": 4.26, "neighbours": 2, "spins": "67% opposed", "J_meV": -0.22}, {"pair": "Gd–Gd", "distance_Å": 4.47, "neighbours": 2, "spins": "33% opposed", "J_meV": 0.14}, {"pair": "Gd–Gd", "distance_Å": 4.47, "neighbours": 2, "spins": "33% opposed", "J_meV": -0.01}, {"pair": "Gd–Gd", "distance_Å": 5.54, "neighbours": 2, "spins": "opposed", "J_meV": -0.16}, {"pair": "Gd–Gd", "distance_Å": 5.61, "neighbours": 2, "spins": "67% opposed", "J_meV": -0.61}, {"pair": "Gd–Gd", "distance_Å": 6.75, "neighbours": 2, "spins": "opposed", "J_meV": 0.03}, {"pair": "Gd–Gd", "distance_Å": 7.18, "neighbours": 2, "spins": "opposed", "J_meV": 0.01}, {"pair": "Gd–Gd", "distance_Å": 7.5, "neighbours": 2, "spins": "67% opposed", "J_meV": -0.02}, {"pair": "Gd–Gd", "distance_Å": 7.58, "neighbours": 4, "spins": "33% opposed", "J_meV": -0.01}, {"pair": "Gd–Gd", "distance_Å": 7.84, "neighbours": 2, "spins": "67% opposed", "J_meV": -0.01}]}, "ground_state": {"method": "r²SCAN", "program": "dft", "energy_above_hull_meV_per_atom": 10, "magnetic_order": "antiferromagnetic", "kind_of_order_is_decided_in_this_method": false}, "notes_on_the_results": {"notes": ["They are fitted to E = −Σ J e·e over pairs of unit vectors, so a positive J favours parallel spins. There are 15 couplings, out to 8.3 Å, which take in those of longer bonds. Of the couplings, 4 are too small to tell from none, and taken as none. The fit has no separate term for one bond within that reach. The fit misses the energies by 0.01 meV per spin, where those energies span 1.3 meV per spin.", "All of one atom's couplings add up to: Gd +0.88 meV. In such a sum each counts as positive where it favours this order. In the model, parallel spins lie 1.3 meV per spin above this order, with the structure held.", "Cooled in UppASD, the model ends in a spiral or canted state, 0.19 meV per spin below this order. That gain is 30.0% of the cooled state's energy. In that state the Gd–Gd pairs at 5.61 Å that are parallel in this order have a mean cosine of −0.50, and the Gd–Gd pairs at 5.61 Å that are opposed in this order have a mean cosine of −0.50.", "In a classical Monte Carlo (UppASD) the cooled state orders at 1.9 K, against 4.8 K in mean field. Since that state isn't the collinear order that was calculated, neither of its temperatures is given as a value.", "The remaining notes are on the crystal's structure and ground state.", "The magnetic order is undecided, since the lowest states are too close to rank with confidence."]}, "run_times": {"this_property": ["r²SCAN single point, 21 runs (spin-polarised): from 22 s (48 atoms, 12 k-points) to 48 s (48 atoms, 18 k-points) on 16 vCPUs (AMD EPYC), summing to 11 min.", "r²SCAN single point (24 atoms, 36 k-points, spin-polarised): 60 s on 4 vCPUs (AMD EPYC).", "UppASD, classical Heisenberg Monte Carlo temperature scan with the model's ground state (6 spins and 66 couplings per cell, supercells of some thousands of spins): 32 s on 16 vCPUs (AMD EPYC).", "Together these used 3.1 vCPU-hours."]}}